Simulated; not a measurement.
{"material": "amorphous SiO₂/largely crystalline HfO₂ with an oxide layer of 50% La and 50% Y", "family": "dipole layers between amorphous silica and largely crystalline hafnia", "design": {"dopant": "Y", "codopant": "La", "share": 50}, "added_cations_1e14_per_cm2": {"La": 3.63, "Y": 3.63}, "method": "Learned potentials made this structure. NEP89 quenched the two films, and PET-MAD relaxed them, and then, with every mass set to 25 u, melted the middle of the stack at 5000 K, held it at 3200 K for 4.5 ps, cooled it to 1400 K in 9 ps and then to 100 K, and relaxed it. r²SCAN at 500 eV (PAW, Γ point, dipole correction) then relaxed it for up to 12 steps, towards 0.12 eV/Å. Atoms tagged 0 stayed where the potentials put them, and those tagged 2 moved as one body. The undoped stacks' and crystalline oxides' values were calculated beforehand in the DFT code, with the same PAW files. A threshold shift is the vacuum step of a blank, which is the same stack with a layer of HfO₂, less this stack's.", "check_against_measurements": "This method missed its check: for six elements, differences between mean shifts were 0.32 V off, where 0.25 was allowed and predicting no change gives 0.44. That supports a large change's direction, and not its size. The other quantities are unchecked. Measured with Y alone, in other stacks: −0.14 V for 0.1 nm of its oxide, and −0.22 V for 0.7 nm (Zheng et al., IEEE Transactions on Electron Devices, 2022).", "limits": "There is no silicon channel, gate metal or fixed charge, and the layer was put at the interface by hand. The potentials have no explicit long-range electrostatics. PET-MAD's energies favour large dipoles more than r²SCAN's do, so it probably exaggerates differences between layers. The slab's free faces can set its gap. The melt's height is fixed by an assumed volume for each oxide, which the added thickness mostly repeats.", "note": "This is one small glass. Its step scatters from glass to glass by 0.6 to 1.2 V, depending on the layer, so only the mean of many is a prediction. A state's shares are as the DFT code divides it among the atoms, and another division would give other shares.", "zero_of_the_shifts": "The blank only adds HfO₂ to HfO₂, which should shift nothing, yet its vacuum step lies 0.26 ± 0.05 V from that of the stack with no layer, for an unknown cause. So the zero of these shifts is unsure by about that much, and those from the blank were mostly more negative than the measured ones.", "threshold_shift_of_all_cells_V": {"mean": -0.47, "standard_error": 0.073, "cells": 127, "mean_from_the_stack_with_no_layer": -0.209}, "r2SCAN": {"vacuum_step_hafnia_less_silica_eV": -0.942, "slab_gap_eV": 4.456, "highest_filled_state_shares": {"Si": 0.03, "O": 0.95, "Hf": 0.0, "La": 0.02, "Y": 0.0}, "lowest_empty_state_shares": {"Si": 0.0, "O": 0.4, "Hf": 0.6, "La": 0.0, "Y": 0.0}, "threshold_shift_V": -0.586, "largest_force_left_eV_per_angstrom": 0.198, "dopants": {"La": {"effective_coordination_number": 4.9, "oxygen_bond_angstrom": 2.413, "share_of_its_oxygens_on_Si": 0.76, "share_of_its_oxygens_on_Hf": 0.38}, "Y": {"effective_coordination_number": 5.49, "oxygen_bond_angstrom": 2.287, "share_of_its_oxygens_on_Si": 0.58, "share_of_its_oxygens_on_Hf": 0.42}}, "Si_O_Si_bridges": 38, "oxygens_on_one_Si": 20, "O_O_bonds": 0}, "structure_from_the_learned_potentials": {"cell_angstrom": [10.5, 10.5, 29.0], "elements": "Si O O O O O O O O O Si O Si O O Si Si Si O O O O Si O O O O O Si O O Si O O O Si Si O O O O O O O O Si O Si O O Si Si Si O Si Si Si Si O O Si O O Si O O O Si O O Si O O O Hf Hf Hf O O Hf Hf O O O O Hf O O O Hf O O Hf O O O Hf O O Hf Hf Hf O Hf O O O O Hf O Hf O O O Hf Hf O O O O Hf O Hf O Hf O O O O Hf O O O O O O O Hf O O O O Hf Hf O O La O O O O Y La Y O O O O La La O Y O Y", "tags": "10111111100010110000100100100100111111000100100010111111100011001100011121121111111122221112121212122121122122222111212221212212122211211121122211111111111111111111", "positions_angstrom": [[6.454, 6.535, 15.278], [1.604, 3.578, 8.492], [9.122, 1.52, 9.535], [0.947, 2.116, 10.579], [7.806, 5.371, 11.975], [5.689, 9.309, 11.1], [9.098, 3.819, 13.981], [5.031, 1.098, 12.546], [9.24, 3.294, 11.381], [5.848, 6.997, 8.855], [1.526, 3.075, 6.959], [8.261, 9.441, 5.228], [3.845, 3.505, 15.3], [1.726, 1.472, 6.894], [10.16, 6.052, 11.205], [1.174, 5.79, 11.634], [8.939, 3.014, 5.874], [4.393, 4.19, 6.901], [9.164, 0.213, 7.351], [5.529, 4.785, 5.843], [6.734, 1.67, 14.594], [5.599, 0.946, 6.057], [9.341, 0.075, 5.733], [9.798, 0.826, 12.162], [7.541, 5.536, 7.412], [2.897, 3.779, 6.296], [3.575, 1.048, 17.968], [0.413, 10.182, 5.472], [8.28, 0.438, 8.672], [1.937, 7.243, 11.584], [4.138, 5.215, 8.134], [7.196, 8.347, 5.86], [1.86, 4.528, 10.962], [8.064, 7.876, 11.647], [8.002, 9.786, 9.855], [9.898, 1.858, 10.941], [2.885, 9.211, 8.669], [6.828, 5.061, 14.751], [1.435, 9.415, 7.712], [3.192, 10.084, 5.823], [8.231, 4.339, 5.171], [0.652, 6.091, 16.426], [5.116, 2.912, 7.597], [6.744, 0.899, 8.386], [8.409, 6.544, 9.518], [7.1, 5.345, 5.853], [7.702, 2.66, 6.898], [7.386, 6.855, 8.356], [3.3, 7.651, 8.698], [7.171, 6.848, 5.172], [2.044, 3.162, 10.022], [4.359, 6.463, 9.142], [5.839, 2.212, 13.384], [1.177, 5.831, 13.323], [8.332, 3.88, 12.563], [8.634, 6.489, 11.097], [7.291, 9.29, 11.28], [1.708, 10.411, 6.455], [7.702, 8.119, 7.39], [9.097, 1.572, 5.082], [7.473, 8.762, 16.679], [2.861, 7.941, 14.062], [4.488, 10.1, 8.052], [6.295, 1.896, 7.195], [2.841, 9.977, 10.046], [4.922, 2.958, 16.387], [5.653, 8.899, 5.878], [4.717, 10.113, 6.443], [10.487, 3.394, 6.385], [3.504, 2.546, 10.174], [1.584, 7.565, 13.172], [4.366, 5.998, 10.674], [4.691, 6.061, 23.917], [1.13, 6.031, 20.209], [4.997, 2.625, 18.496], [6.13, 9.564, 22.391], [10.446, 2.728, 18.378], [0.882, 9.459, 16.263], [1.249, 4.263, 18.283], [7.464, 0.727, 19.823], [2.628, 7.931, 19.823], [3.702, 9.682, 19.65], [6.34, 2.595, 20.24], [6.42, 6.175, 20.054], [2.25, 6.063, 23.866], [0.88, 2.563, 22.386], [9.942, 9.563, 23.917], [5.015, 0.814, 22.1], [3.671, 6.168, 20.043], [4.81, 9.73, 17.768], [8.898, 9.813, 19.518], [10.264, 7.813, 22.103], [5.097, 6.034, 18.477], [5.016, 7.812, 22.104], [4.679, 3.34, 13.842], [10.266, 4.314, 22.101], [10.375, 9.369, 18.064], [2.25, 2.564, 23.859], [3.637, 9.691, 16.121], [8.796, 4.312, 23.494], [6.133, 2.563, 22.396], [7.811, 4.311, 19.713], [9.942, 6.062, 23.917], [7.872, 7.886, 19.792], [6.172, 0.845, 18.241], [5.016, 4.312, 22.103], [2.291, 0.811, 21.904], [6.175, 9.524, 16.035], [0.881, 6.064, 22.391], [2.25, 9.567, 23.864], [3.544, 4.311, 23.492], [7.501, 2.566, 23.873], [7.544, 4.308, 21.91], [2.503, 2.55, 15.178], [2.55, 4.374, 19.841], [10.464, 6.032, 18.461], [7.543, 0.818, 21.91], [9.16, 4.415, 18.053], [7.542, 7.813, 21.909], [4.691, 9.562, 23.915], [3.544, 0.811, 23.489], [3.94, 4.416, 18.328], [6.13, 6.062, 22.393], [7.75, 7.469, 15.702], [3.545, 7.811, 23.493], [7.5, 9.566, 23.864], [6.478, 9.501, 20.354], [2.294, 4.314, 21.905], [1.177, 9.559, 20.234], [8.795, 7.812, 23.493], [9.944, 2.562, 23.914], [10.264, 0.812, 22.099], [5.485, 6.388, 16.538], [6.492, 4.221, 18.194], [4.691, 2.56, 23.918], [1.082, 2.562, 20.235], [8.919, 6.022, 20.004], [2.39, 0.816, 19.797], [7.501, 6.064, 23.866], [6.715, 8.328, 18.103], [9.244, 7.663, 18.199], [2.293, 7.812, 21.909], [0.88, 9.563, 22.389], [8.796, 0.812, 23.494], [1.294, 7.82, 18.3], [0.307, 8.463, 13.452], [7.669, 3.339, 15.993], [3.611, 2.541, 20.003], [8.766, 2.352, 19.457], [0.885, 0.815, 18.273], [6.798, 3.204, 12.465], [0.901, 4.357, 15.21], [9.375, 10.103, 13.969], [2.366, 7.638, 16.258], [8.754, 9.758, 16.682], [7.437, 9.953, 12.784], [3.156, 4.968, 15.306], [3.921, 7.765, 18.042], [5.241, 5.421, 12.592], [5.148, 9.512, 13.875], [5.733, 7.244, 13.977], [4.574, 0.656, 10.306], [10.323, 2.565, 16.369], [2.09, 0.768, 16.352]]}, "structure_after_r2SCAN": {"cell_angstrom": [10.5, 10.5, 29.0], "elements": "Si O O O O O O O O O Si O Si O O Si Si Si O O O O Si O O O O O Si O O Si O O O Si Si O O O O O O O O Si O Si O O Si Si Si O Si Si Si Si O O Si O O Si O O O Si O O Si O O O Hf Hf Hf O O Hf Hf O O O O Hf O O O Hf O O Hf O O O Hf O O Hf Hf Hf O Hf O O O O Hf O Hf O O O Hf Hf O O O O Hf O Hf O Hf O O O O Hf O O O O O O O Hf O O O O Hf Hf O O La O O O O Y La Y O O O O La La O Y O Y", "tags": "10111111100010110000100100100100111111000100100010111111100011001100011121121111111122221112121212122121122122222111212221212212122211211121122211111111111111111111", "positions_angstrom": [[6.603, 6.95, 15.006], [1.604, 3.578, 8.492], [9.111, 1.519, 9.545], [0.976, 2.124, 10.566], [7.788, 5.548, 11.832], [5.737, 9.296, 11.031], [9.118, 4.089, 13.787], [5.098, 1.281, 12.298], [9.288, 3.383, 11.261], [5.848, 6.997, 8.855], [1.526, 3.075, 6.959], [8.261, 9.441, 5.228], [3.86, 3.839, 14.941], [1.726, 1.472, 6.894], [10.169, 6.051, 11.139], [1.224, 5.89, 11.4], [8.939, 3.014, 5.874], [4.393, 4.19, 6.901], [9.164, 0.213, 7.351], [5.529, 4.785, 5.843], [6.703, 1.932, 14.404], [5.599, 0.946, 6.057], [9.341, 0.075, 5.733], [9.85, 0.918, 12.178], [7.541, 5.536, 7.412], [2.897, 3.779, 6.296], [3.4, 1.538, 17.568], [0.413, 10.182, 5.472], [8.28, 0.438, 8.672], [1.841, 7.411, 11.199], [4.138, 5.215, 8.134], [7.196, 8.347, 5.86], [1.881, 4.576, 10.834], [8.324, 8.081, 11.694], [8.029, 9.764, 9.791], [9.918, 1.912, 10.923], [2.88, 9.222, 8.661], [6.944, 5.435, 14.608], [1.435, 9.415, 7.712], [3.192, 10.084, 5.823], [8.231, 4.339, 5.171], [0.57, 6.555, 16.041], [5.116, 2.912, 7.597], [6.744, 0.899, 8.386], [8.447, 6.732, 9.5], [7.1, 5.345, 5.853], [7.702, 2.66, 6.898], [7.386, 6.855, 8.356], [3.306, 7.673, 8.575], [7.171, 6.848, 5.172], [2.064, 3.162, 9.994], [4.337, 6.5, 9.091], [5.875, 2.417, 13.135], [1.417, 6.007, 13.052], [8.351, 4.063, 12.371], [8.699, 6.648, 11.067], [7.337, 9.369, 11.24], [1.708, 10.411, 6.455], [7.702, 8.119, 7.39], [9.097, 1.572, 5.082], [7.336, 9.254, 16.422], [3.247, 8.02, 13.539], [4.488, 10.1, 8.052], [6.295, 1.896, 7.195], [2.877, 9.986, 10.038], [4.893, 3.319, 16.062], [5.653, 8.899, 5.878], [4.717, 10.113, 6.443], [10.487, 3.394, 6.385], [3.522, 2.549, 10.082], [1.86, 7.679, 12.82], [4.22, 6.117, 10.628], [4.572, 6.558, 23.526], [1.033, 6.554, 19.792], [4.893, 3.099, 18.129], [6.011, 10.061, 21.999], [10.378, 3.215, 18.061], [0.58, 10.001, 15.882], [1.19, 4.754, 17.877], [7.31, 1.186, 19.442], [2.509, 8.4, 19.406], [3.561, 10.169, 19.263], [6.229, 3.075, 19.861], [6.312, 6.633, 19.678], [2.13, 6.56, 23.475], [0.76, 3.06, 21.994], [9.823, 10.06, 23.526], [4.896, 1.311, 21.708], [3.573, 6.668, 19.653], [4.589, 10.221, 17.346], [8.772, 10.274, 19.233], [10.145, 8.31, 21.711], [5.01, 6.544, 18.069], [4.897, 8.309, 21.712], [4.699, 3.536, 13.526], [10.146, 4.811, 21.71], [10.243, 9.884, 17.821], [2.13, 3.06, 23.467], [3.378, 10.172, 15.699], [8.677, 4.808, 23.103], [6.014, 3.06, 22.004], [7.696, 4.786, 19.322], [9.823, 6.559, 23.526], [7.769, 8.34, 19.448], [6.001, 1.288, 17.886], [4.896, 4.809, 21.712], [2.172, 1.308, 21.512], [5.999, 9.911, 15.756], [0.762, 6.561, 22.0], [2.13, 10.064, 23.472], [3.424, 4.807, 23.1], [7.381, 3.062, 23.482], [7.424, 4.805, 21.519], [2.466, 2.987, 14.829], [2.474, 4.887, 19.445], [10.368, 6.521, 18.053], [7.424, 1.315, 21.519], [9.103, 4.878, 17.68], [7.423, 8.31, 21.518], [4.571, 10.059, 23.523], [3.424, 1.308, 23.097], [3.864, 4.908, 17.942], [6.011, 6.558, 22.002], [7.812, 8.02, 15.421], [3.425, 8.308, 23.101], [7.381, 10.063, 23.472], [6.34, 9.984, 19.98], [2.174, 4.811, 21.513], [1.033, 10.023, 19.84], [8.676, 8.309, 23.102], [9.825, 3.058, 23.523], [10.145, 1.309, 21.708], [5.545, 6.908, 16.192], [6.406, 4.68, 17.812], [4.572, 3.057, 23.526], [0.957, 3.074, 19.86], [8.817, 6.48, 19.617], [2.291, 1.3, 19.415], [7.381, 6.561, 23.474], [6.606, 8.746, 17.808], [9.157, 8.158, 17.868], [2.174, 8.309, 21.517], [0.761, 10.06, 21.998], [8.677, 1.309, 23.102], [1.188, 8.353, 17.86], [0.742, 8.547, 13.555], [7.661, 3.593, 15.73], [3.485, 3.03, 19.621], [8.609, 2.788, 18.958], [0.763, 1.278, 17.966], [6.851, 3.372, 12.242], [0.928, 4.732, 14.952], [9.404, 9.992, 13.858], [2.026, 8.275, 15.731], [8.548, 10.321, 16.471], [7.442, 10.176, 12.646], [3.31, 5.343, 14.847], [3.804, 8.251, 17.63], [5.112, 5.746, 12.586], [5.073, 9.739, 13.586], [5.994, 7.592, 13.638], [4.624, 0.712, 10.166], [10.438, 2.939, 16.068], [1.832, 1.306, 15.977]]}, "run_times": ["melt and quench of 2 cells with the learned potential PET-MAD, 64 runs (164 atoms): 2,555 to 6,030 s each on 4 vCPUs (AMD EPYC, Intel Xeon).", "r²SCAN relaxation, 128 runs (164 atoms): 91 to 1,056 s each on 16 vCPUs (AMD EPYC, Intel Xeon).", "HSE06 single point, 4 runs (164 atoms): 394 to 1,043 s each on 16 vCPUs (AMD EPYC, Intel Xeon)."]}